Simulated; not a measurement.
{"material": "amorphous SiO₂/largely crystalline HfO₂ with an oxide layer of 75% B and 25% Tm", "family": "dipole layers between amorphous silica and largely crystalline hafnia", "design": {"dopant": "Tm", "codopant": "B", "share": 75}, "added_cations_1e14_per_cm2": {"B": 5.44, "Tm": 1.81}, "method": "Learned potentials made this structure. NEP89 quenched the two films, and PET-MAD relaxed them, and then, with every mass set to 25 u, melted the middle of the stack at 5000 K, held it at 3200 K for 4.5 ps, cooled it to 1400 K in 9 ps and then to 100 K, and relaxed it. r²SCAN in our DFT code at 500 eV (PAW, Γ point, dipole correction) then relaxed it for up to 12 steps, towards 0.12 eV/Å. Atoms tagged 0 stayed where the potentials put them, and those tagged 2 moved as one body. The undoped stacks' and crystalline oxides' values were calculated beforehand in our DFT code, with the same PAW files. A threshold shift is the vacuum step of a blank, which is the same stack with a layer of HfO₂, less this stack's. The learned potential is poor for open 4f shells, so it melted Lu in place of Tm, and only the DFT relaxation tells the two apart. There Tm is trivalent, with its 4f electrons held in the core, so their levels are left out of the gap.", "check_against_measurements": "This method missed its check: for six elements, differences between mean shifts were 0.32 V off, where 0.25 was allowed and predicting no change gives 0.44. That supports a large change's direction, and not its size. The other quantities are unchecked. No measured shift was compared for B. No measured shift was compared for Tm.", "limits": "There is no silicon channel, gate metal or fixed charge, and the layer was put at the interface by hand. The potentials have no explicit long-range electrostatics. PET-MAD's energies favour large dipoles more than r²SCAN's do, so it probably exaggerates differences between layers. The slab's free faces can set its gap. The melt's height is fixed by an assumed volume for each oxide, which the added thickness mostly repeats.", "note": "This is one small glass. Its step scatters from glass to glass by 0.6 to 1.2 V, depending on the layer, so only the mean of many is a prediction. A state's shares are as our DFT code divides it among the atoms, and another division would give other shares.", "caution": "Some of these results are doubtful; see the notes after them.", "zero_of_the_shifts": "The blank only adds HfO₂ to HfO₂, which should shift nothing, yet its vacuum step lies 0.26 ± 0.05 V from that of the stack with no layer, for an unknown cause. So the zero of these shifts is unsure by about that much, and those from the blank were mostly more negative than the measured ones. This layer's mean shift is negative from the blank and positive from the stack with no layer, so the calculation doesn't show which way it moves a threshold.", "threshold_shift_of_all_cells_V": {"mean": -0.228, "standard_error": 0.086, "cells": 127, "mean_from_the_stack_with_no_layer": 0.036}, "r2SCAN": {"vacuum_step_hafnia_less_silica_eV": -1.846, "slab_gap_eV": 4.315, "highest_filled_state_shares": {"O": 0.95, "Si": 0.03, "Hf": 0.01, "B": 0.0, "Tm": 0.01}, "lowest_empty_state_shares": {"O": 0.39, "Si": 0.0, "Hf": 0.6, "B": 0.0, "Tm": 0.0}, "threshold_shift_V": 0.458, "largest_force_left_eV_per_angstrom": 1.343, "dopants": {"B": {"effective_coordination_number": 2.75, "oxygen_bond_angstrom": 1.35, "share_of_its_oxygens_on_Si": 0.0, "share_of_its_oxygens_on_Hf": 0.81}, "Tm": {"effective_coordination_number": 4.9, "oxygen_bond_angstrom": 2.158, "share_of_its_oxygens_on_Si": 0.36, "share_of_its_oxygens_on_Hf": 0.36}}, "Si_O_Si_bridges": 46, "oxygens_on_one_Si": 5, "O_O_bonds": 0}, "structure_from_the_learned_potentials": {"cell_angstrom": [10.5, 10.5, 29.0], "elements": "O O O Si O O Si Si O O O O O O Si O O Si Si O O O Si O O Si Si Si Si O O O Si Si O O O O O O O O O Si O Si O O O O O O Si Si Si O Si O Si O Si O O Si O Si Si O O O O O O O Hf O O O Hf O O O Hf O O O O Hf Hf Hf O Hf Hf Hf O Hf Hf O Hf O Hf Hf O O O Hf Hf O O O O O Hf O O O Hf O O O Hf Hf O Hf O Hf Hf O O O O O O O O O Hf O O O O O O O O O B O O Tm O Tm B O O B O O O B O B B O", "tags": "00101011101100111000011000001111010101111000110011001100011111110000110021212221121112122211212111211121221221111212221222212111111222112222121211111111111111111111", "positions_angstrom": [[1.993, 1.491, 8.997], [4.124, 2.274, 7.6], [2.077, 7.218, 11.884], [9.264, 4.665, 6.075], [8.937, 8.845, 10.132], [5.684, 2.677, 5.568], [4.761, 9.538, 9.605], [3.647, 3.465, 11.446], [8.1, 0.778, 10.41], [8.797, 4.752, 7.63], [7.55, 8.086, 12.201], [2.804, 4.566, 12.259], [2.145, 7.383, 8.06], [10.11, 0.345, 8.752], [6.392, 4.699, 11.018], [1.006, 8.53, 9.985], [3.401, 3.565, 9.857], [0.971, 0.713, 7.989], [4.201, 2.12, 5.994], [4.209, 0.537, 5.632], [8.827, 8.846, 6.085], [3.211, 2.011, 11.991], [8.722, 10.241, 9.33], [0.707, 1.694, 6.706], [6.186, 9.282, 6.065], [2.077, 8.446, 6.827], [9.853, 7.606, 6.395], [4.667, 9.713, 6.453], [3.725, 0.477, 11.962], [4.99, 8.181, 12.552], [7.739, 4.336, 11.837], [6.617, 4.46, 9.41], [0.854, 7.152, 9.024], [9.201, 3.763, 11.361], [7.365, 2.613, 7.699], [5.239, 3.74, 11.65], [4.688, 10.034, 8.041], [3.562, 8.527, 9.978], [10.016, 7.42, 12.249], [0.737, 5.996, 10.108], [2.491, 9.902, 11.904], [10.065, 7.369, 8.021], [2.804, 2.816, 5.421], [7.881, 3.848, 8.617], [4.614, 0.328, 10.597], [8.576, 1.005, 11.958], [1.689, 9.894, 7.432], [1.978, 3.761, 7.698], [10.289, 4.801, 11.914], [5.986, 6.236, 11.151], [3.549, 8.567, 6.152], [7.71, 10.076, 8.088], [2.29, 8.555, 10.983], [2.513, 4.934, 13.835], [2.926, 2.761, 8.567], [8.186, 3.61, 5.402], [1.425, 3.113, 6.313], [6.068, 8.693, 10.089], [9.007, 8.604, 11.74], [9.287, 10.086, 12.408], [6.114, 7.815, 11.486], [9.554, 2.303, 12.001], [4.578, 0.34, 13.351], [0.665, 6.245, 11.815], [9.304, 6.249, 5.659], [7.235, 2.443, 6.077], [7.643, 9.903, 6.478], [7.726, 0.898, 5.786], [9.003, 3.499, 9.762], [2.22, 3.613, 14.671], [0.268, 4.088, 5.742], [0.856, 7.983, 5.844], [8.258, 4.829, 23.545], [9.202, 6.497, 17.981], [1.714, 3.077, 23.169], [4.178, 9.922, 17.895], [8.256, 1.33, 23.541], [0.243, 10.078, 21.784], [9.629, 8.327, 22.07], [3.124, 1.983, 17.307], [6.636, 6.756, 17.989], [0.241, 3.079, 21.782], [5.444, 8.432, 18.192], [7.035, 10.309, 15.215], [9.784, 2.037, 16.187], [2.966, 10.084, 21.586], [1.764, 8.565, 19.05], [1.715, 10.078, 23.171], [1.715, 6.576, 23.165], [6.966, 6.577, 23.173], [1.361, 0.862, 19.168], [7.814, 3.078, 19.549], [4.381, 8.329, 22.068], [0.048, 8.067, 18.114], [3.009, 8.33, 23.537], [8.02, 10.102, 19.394], [5.435, 5.186, 17.84], [4.15, 8.339, 19.964], [6.962, 3.077, 23.17], [7.148, 9.601, 17.511], [3.121, 2.975, 19.248], [6.043, 1.194, 14.309], [0.566, 1.328, 23.597], [4.086, 6.745, 17.842], [3.009, 4.827, 23.536], [9.629, 1.328, 22.07], [10.138, 6.238, 15.051], [5.818, 8.331, 23.598], [5.491, 3.076, 21.78], [8.235, 5.685, 15.02], [4.016, 1.348, 19.993], [9.573, 1.321, 19.883], [3.01, 10.15, 19.408], [2.968, 6.579, 21.582], [6.819, 8.494, 19.771], [5.493, 6.579, 21.783], [4.376, 1.327, 22.07], [0.568, 4.83, 23.595], [9.357, 8.218, 19.892], [8.217, 10.078, 21.586], [6.964, 10.078, 23.17], [9.627, 4.828, 22.07], [8.259, 8.328, 23.543], [10.373, 4.754, 18.2], [0.568, 8.325, 23.596], [2.871, 6.761, 19.46], [7.92, 6.638, 19.512], [3.824, 4.869, 19.745], [5.081, 2.043, 15.851], [4.87, 3.198, 17.978], [6.687, 4.727, 19.447], [8.216, 6.578, 21.587], [0.243, 6.577, 21.776], [5.817, 4.828, 23.594], [7.003, 1.304, 19.404], [9.285, 4.756, 19.966], [4.38, 4.827, 22.066], [5.815, 1.327, 23.596], [2.962, 3.073, 21.583], [3.008, 1.329, 23.545], [0.189, 4.791, 16.21], [8.213, 3.081, 21.586], [7.894, 3.357, 15.486], [5.495, 10.079, 21.777], [0.069, 7.811, 16.141], [3.641, 5.857, 14.482], [7.435, 4.698, 15.514], [6.21, 4.92, 16.063], [8.689, 3.428, 17.747], [4.395, 7.741, 14.435], [1.08, 5.857, 13.634], [1.342, 2.486, 16.105], [6.684, 9.47, 16.197], [9.933, 10.14, 18.339], [7.31, 1.411, 12.863], [0.034, 0.644, 19.101], [1.133, 6.254, 18.671], [2.668, 8.786, 14.964], [1.537, 0.468, 15.412], [4.398, 2.34, 16.951], [1.371, 3.484, 18.427], [2.1, 9.885, 15.169], [8.811, 2.881, 16.405], [5.728, 8.49, 16.036]]}, "structure_after_r2SCAN": {"cell_angstrom": [10.5, 10.5, 29.0], "elements": "O O O Si O O Si Si O O O O O O Si O O Si Si O O O Si O O Si Si Si Si O O O Si Si O O O O O O O O O Si O Si O O O O O O Si Si Si O Si O Si O Si O O Si O Si Si O O O O O O O Hf O O O Hf O O O Hf O O O O Hf Hf Hf O Hf Hf Hf O Hf Hf O Hf O Hf Hf O O O Hf Hf O O O O O Hf O O O Hf O O O Hf Hf O Hf O Hf Hf O O O O O O O O O Hf O O O O O O O O O B O O Tm O Tm B O O B O O O B O B B O", "tags": "00101011101100111000011000001111010101111000110011001100011111110000110021212221121112122211212111211121221221111212221222212111111222112222121211111111111111111111", "positions_angstrom": [[1.993, 1.491, 8.997], [4.124, 2.274, 7.6], [2.046, 7.393, 11.935], [9.264, 4.665, 6.075], [8.901, 8.877, 10.158], [5.684, 2.677, 5.568], [4.725, 9.618, 9.601], [3.56, 3.585, 11.422], [8.116, 0.848, 10.343], [8.797, 4.752, 7.63], [7.463, 8.079, 12.204], [2.758, 4.684, 12.299], [2.145, 7.383, 8.06], [10.11, 0.345, 8.752], [6.298, 4.757, 10.944], [0.944, 8.54, 9.947], [3.347, 3.649, 9.83], [0.971, 0.713, 7.989], [4.201, 2.12, 5.994], [4.209, 0.537, 5.632], [8.827, 8.846, 6.085], [3.064, 2.139, 11.92], [8.719, 10.26, 9.318], [0.707, 1.694, 6.706], [6.186, 9.282, 6.065], [2.077, 8.446, 6.827], [9.853, 7.606, 6.395], [4.667, 9.713, 6.453], [3.569, 0.609, 11.852], [4.836, 8.245, 12.376], [7.613, 4.392, 11.8], [6.579, 4.447, 9.364], [0.854, 7.152, 9.024], [9.075, 3.809, 11.397], [7.365, 2.613, 7.699], [5.146, 3.835, 11.634], [4.688, 10.034, 8.041], [3.508, 8.607, 9.937], [9.92, 7.455, 12.281], [0.758, 6.034, 10.181], [2.339, 10.025, 11.782], [10.065, 7.369, 8.021], [2.804, 2.816, 5.421], [7.881, 3.848, 8.617], [4.494, 0.447, 10.52], [8.417, 1.032, 11.935], [1.689, 9.894, 7.432], [1.978, 3.761, 7.698], [10.096, 4.917, 12.017], [5.928, 6.303, 11.01], [3.549, 8.567, 6.152], [7.71, 10.076, 8.088], [2.228, 8.658, 10.904], [2.4, 5.045, 13.875], [2.926, 2.761, 8.567], [8.186, 3.61, 5.402], [1.425, 3.113, 6.313], [6.042, 8.803, 10.08], [8.9, 8.656, 11.761], [9.155, 10.133, 12.427], [6.041, 7.861, 11.433], [9.347, 2.372, 12.126], [4.328, 0.364, 13.245], [0.631, 6.334, 11.849], [9.304, 6.249, 5.659], [7.235, 2.443, 6.077], [7.643, 9.903, 6.478], [7.726, 0.898, 5.786], [8.988, 3.546, 9.795], [2.124, 3.78, 14.774], [0.268, 4.088, 5.742], [0.856, 7.983, 5.844], [7.245, 4.687, 22.987], [8.264, 6.322, 17.424], [0.7, 2.934, 22.611], [3.285, 9.783, 17.363], [7.242, 1.187, 22.983], [-0.771, 9.935, 21.226], [8.615, 8.184, 21.513], [2.328, 1.757, 16.83], [5.732, 6.654, 17.266], [-0.773, 2.936, 21.224], [4.496, 8.276, 17.664], [6.576, 10.15, 14.875], [9.161, 1.794, 15.777], [1.952, 9.942, 21.028], [0.845, 8.432, 18.414], [0.701, 9.935, 22.614], [0.701, 6.433, 22.607], [5.952, 6.434, 22.615], [0.401, 0.732, 18.582], [6.866, 2.957, 18.95], [3.367, 8.187, 21.51], [-0.893, 7.915, 17.563], [1.995, 8.187, 22.98], [7.085, 9.945, 18.88], [4.559, 5.118, 16.874], [3.175, 8.207, 19.417], [5.948, 2.934, 22.612], [6.28, 9.404, 17.082], [2.213, 2.888, 18.75], [5.806, 1.267, 14.19], [-0.448, 1.186, 23.04], [3.166, 6.602, 17.322], [1.995, 4.684, 22.978], [8.615, 1.185, 21.512], [9.518, 6.052, 14.393], [4.804, 8.188, 23.04], [4.477, 2.934, 21.222], [7.675, 5.308, 14.439], [3.068, 1.214, 19.453], [8.622, 1.166, 19.334], [2.06, 10.031, 18.816], [1.954, 6.436, 21.024], [5.85, 8.28, 19.248], [4.48, 6.436, 21.225], [3.362, 1.184, 21.512], [-0.446, 4.688, 23.037], [8.391, 8.062, 19.331], [7.203, 9.935, 21.029], [5.95, 9.935, 22.612], [8.613, 4.685, 21.512], [7.245, 8.185, 22.985], [9.466, 4.628, 17.628], [-0.446, 8.182, 23.038], [1.946, 6.6, 18.904], [6.928, 6.459, 18.901], [2.819, 4.744, 19.352], [4.542, 1.745, 15.7], [3.873, 3.237, 17.441], [5.76, 4.598, 18.644], [7.202, 6.435, 21.029], [-0.77, 6.434, 21.218], [4.803, 4.685, 23.037], [6.08, 1.173, 18.829], [8.331, 4.583, 19.394], [3.366, 4.685, 21.508], [4.801, 1.184, 23.038], [1.948, 2.93, 21.025], [1.994, 1.186, 22.988], [-0.512, 4.593, 15.642], [7.199, 2.938, 21.028], [7.236, 2.954, 14.888], [4.481, 9.936, 21.219], [-0.794, 7.547, 15.592], [3.415, 6.059, 14.603], [6.837, 4.352, 14.869], [5.596, 4.549, 15.34], [7.863, 3.214, 17.171], [3.494, 8.052, 13.88], [1.001, 5.946, 13.563], [0.678, 2.548, 15.653], [5.925, 9.363, 15.747], [8.984, 9.98, 17.792], [6.992, 1.288, 12.621], [-0.92, 0.503, 18.532], [0.166, 6.127, 18.184], [1.692, 9.026, 14.577], [0.948, 0.916, 14.273], [3.619, 2.162, 16.554], [0.502, 3.383, 17.878], [1.316, 10.23, 14.377], [8.136, 2.581, 15.92], [4.856, 8.558, 15.498]]}, "notes_on_the_results": {"known_limit": "Where our DFT code holds a lanthanide's 4f shell in the core, it uses pslibrary's PAW files with an added f projector. That projector was set by agreement with VASP, so a repeat in VASP isn't wholly independent. "}, "run_times": ["melt and quench of 2 cells with the learned potential PET-MAD, 64 runs (164 atoms): 2,099 to 4,952 s each on 4 vCPUs (AMD EPYC, Intel Xeon).", "r²SCAN relaxation in our DFT code, 128 runs (164 atoms): 104 to 811 s each on 16 vCPUs (AMD EPYC, Intel Xeon).", "HSE06 single point in our DFT code, 4 runs (164 atoms): 453 to 1,046 s each on 16 vCPUs (AMD EPYC, Intel Xeon)."]}